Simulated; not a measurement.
{"formula": "Cs2LiCr3F12", "space_group": "R-3m", "property": "refractive index and optical absorption", "method": {"name": "r²SCAN+U by independent particles, moved to HSE06's gap, without excitons, local fields, phonons or spin–orbit coupling", "program": "dft", "known_error": "We have no test on magnets, and in our tests on 54 other crystals with direct gaps over 1.2 eV, it missed the refractive index measured below the gap by 3% on average."}, "notes": ["In a magnet one shift for all transitions is crude, and those within an ion's own shell, which colour many such crystals, are missing.", "The onsets share the error of HSE06's gap. In our tests on 44 magnetic insulators of 3d metals, HSE06 missed the measured gap, mostly an edge of absorption, by 0.7 eV on average, and was usually too wide.", "Coordinates of k are in the reciprocal axes of the conventional cell.", "The remaining notes are on the crystal's structure and ground state.", "In our tests on five chlorides and bromides, the gap in r²SCAN with a U was up to 1.5 eV too narrow. We have tested no fluoride, whose gap may be several eV too narrow.", "r²SCAN+U can choose the wrong magnetic order, or give one to a crystal that really has none."], "caution": "The crystal's structure or ground state is in some doubt; see the notes after the results.", "structure": {"cell": {"a": 7.234, "c": 17.83}, "sites": [["Cs", "6c", 0, 0, 0.3691], ["Li", "3a", 0, 0, 0], ["Cr", "9d", 0.5, 0, 0.5], ["F", "18h", 0.129, 0.871, 0.1869], ["F", "18h", 0.1342, 0.8658, 0.9356]], "relaxed_in": "r²SCAN+U (U = 1 eV on Cr)", "starting_structure": "a calculated one from the Materials Project"}, "values": {"refractive_index_at_long_wavelengths": 1.52, "electronic_permittivity": 2.32, "refractive_index_at_589_nm": 1.54, "refractive_index_at_589_nm_by_polarisation": {"across c": 1.52, "along c": 1.56}, "birefringence_at_long_wavelengths": 0.04, "birefringence_at_589_nm": 0.042, "abbe_number": 64, "onset_of_direct_absorption_at_1_per_μm_eV": 5.01, "onset_above_band_gap_eV": 0.16, "onset_of_direct_absorption_at_10_per_μm_eV": 8.12, "direct_absorption_at_589_nm_per_μm": 0, "efficiency_of_an_ideal_solar_cell_0.5_μm_thick_by_direct_absorption_percent": 0.0}, "ground_state": {"method": "r²SCAN+U", "program": "dft", "energy_above_hull_meV_per_atom": 0, "magnetic_order": "ferromagnetic", "kind_of_order_is_decided_in_this_method": false}, "notes_on_the_results": {"notes": ["Every transition is moved up by 1.77 eV, which makes the least direct gap 4.84 eV, as in HSE06. That is also its band gap.", "The transition across r²SCAN+U's least direct gap, at the zone-boundary point k = (0, 0, 1.5), is forbidden or nearly so: its Kane energy 2|p|²/m is under 0.01 eV. No transition at that point up to 3.0 eV higher has a mean Kane energy of 1 eV.", "Some polarisation reaches 1 per μm at 4.96 eV, and at 6.34 eV all of them do, a spread of 1.38 eV. By axis, it is first reached at 4.96 eV across c and 6.34 eV along c. In between, the strongest absorption falls back to 2.0 per μm, at 5.22 eV.", "Up to 12 eV, the mean ε₂, smoothed by 0.1 eV, has peaks of 0.20 at 5.7 eV, 1.8 at 8.7 eV, 2.0 at 10.0 eV and 1.9 at 10.5 eV.", "The remaining notes are on the crystal's structure and ground state.", "The magnetic order is undecided, since the lowest states are too close to rank with confidence."]}, "run_times": {"this_property": ["HSE06 single point with band energies (18 atoms, 3×3×3 k-mesh, bands at 4 k-points, spin-polarised): 77 s on 16 vCPUs (Intel Xeon).", "r²SCAN+U single point with independent-particle optics (18 atoms, 196 k-points, 150 bands, k·p interpolation between the k-points, spin-polarised): 57 s on 16 vCPUs (Intel Xeon).", "r²SCAN+U single point with independent-particle optics (18 atoms, 196 k-points, 1 k-point for the optics, 45 empty bands, spin-polarised): 23 s on 16 vCPUs (Intel Xeon).", "Together these used 42 vCPU-minutes."]}}